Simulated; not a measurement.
{"formula": "CuGa3As2Te2", "space_group": "P-4m2", "property": "lattice thermal conductivity", "of": {"temperature_K": 600}, "method": {"name": "the phonons' Boltzmann equation with three-phonon, four-phonon and isotope scattering, and wave-like tunnelling between branches, on forces from r²SCAN+rVV10", "program": "The DFT code, phono3py 4.13 and FourPhonon 1.3, with our own scripts for the force constants", "known_error": "In our test of r²SCAN near 300 K on 44 crystals that are bonded in three dimensions, it lay typically 13% above single crystals' measured values and 50% above polycrystals', and one in ten was off by a factor of 2."}, "notes": ["The crystal is taken as perfectly ordered, and any mixing of its elements on one kind of site, as in a solid solution, would usually lower the conductivity, and greatly if their masses differ widely.", "The conductivity is a mean over directions, for the perfect lattice as it is at 0 K, whether or not that survives to this temperature.", "The force constants were fitted to the forces in 140 randomly displaced supercells, with Born charges found by perturbation theory with r²SCAN.", "The strongest bonds set the cubic forces' share, which says little of a loosely held atom.", "The carriers' medians are weighted by the heat that each mode carries, and that of the free path needn't be the product of the other two. These medians follow whichever modes still carry the heat, so more scattering can raise them.", "Branches are counted from the lowest at each wavevector.", "The phonons' mesh has 1,445 wavevectors, and a listed mode's share of the heat is that of all its equivalent wavevectors together. The modes nearest Γ also stand for the longer waves that the mesh misses, so their shares, and those of the lowest frequencies, depend on the mesh. The four-phonon rates are sampled at random, so the lifetime and share of a mode that is scattered mostly that way can be far off.", "Tunnelling between branches is in the conductivity, and is left out of the shares of the heat and of the medians.", "The grains' walls are taken to scatter every phonon. The values by axis within one grain have the bulk crystal's tunnelling.", "An element's sites are numbered in the order in which the structure lists them.", "Wavevectors q are in the reciprocal axes of the conventional cell.", "The values leave out spin–orbit coupling.", "The remaining notes are on the crystal's structure and ground state.", "r²SCAN+rVV10 puts Cu's and Ag's filled d levels too high, so such a compound's gap is typically 0.6 to 1.1 eV too narrow, and can close.", "With spin–orbit coupling a gap in r²SCAN+rVV10 is usually too narrow, so it needn't be nearer the real one than the gap without."], "structure": {"cell": {"a": 4.098, "c": 11.733}, "sites": [["Cu", "1a", 0, 0, 0], ["Ga", "1d", 0, 0, 0.5], ["Ga", "2f", 0.5, 0.5, 0.2653], ["As", "2g", 0, 0.5, 0.3822], ["Te", "2g", 0, 0.5, 0.8742]], "relaxed_in": "r²SCAN+rVV10", "starting_structure": "a calculated one, made by putting other elements into a structure from the Materials Project or the Crystallography Open Database and relaxing it with the learned potential PET-OMat"}, "values": {"conductivity_W_per_m_K": 6.0, "conductivity_by_axis_W_per_m_K": {"a": 6.8, "b": 6.8, "c": 4.4}, "isotopically_pure_conductivity_W_per_m_K": 6.1, "conductivity_in_100_nm_grains_W_per_m_K": 3.6, "conductivity_by_axis_within_one_100_nm_grain_W_per_m_K": {"a": 4.3, "b": 4.3, "c": 2.4}, "frequency_below_which_heat_is_carried_in_100_nm_grains_cm-1": {"50%": 59, "90%": 113}, "percent_of_heat_by_the_lowest_three_branches_in_100_nm_grains": 45, "lattice_thermal_diffusivity_mm2_per_s": 3.6, "isochoric_heat_capacity_MJ_per_m3_K": 1.66, "heat_carriers": {"median_free_path_nm": 41, "median_speed_km_per_s": 2.1, "median_lifetime_ps": 21, "percent_of_heat_capacity_that_carries_half_the_heat": 1.6}, "frequency_below_which_heat_is_carried_cm-1": {"50%": 44, "90%": 100}, "percent_of_heat_by_frequency_cm-1": {"0 to 20": 16, "20 to 40": 29, "40 to 60": 22, "60 to 80": 13, "80 to 100": 10, "100 to 120": 4, "120 to 140": 2, "over 140": 3}, "percent_of_heat_by_branch": {"1": 24, "2": 20, "3": 19, "4": 8, "5": 6, "6": 3, "7 to 24": 22}, "modes_that_carry_the_most_heat": [{"branch": 3, "at": "q = (1/17, 0, 0)", "equivalent_wavevectors": 4, "frequency_cm-1": 22, "speed_km_per_s": 4.4, "lifetime_ps": 120, "percent_of_heat": 4.1}, {"branch": 3, "at": "q = (1/17, 0, 1/5)", "equivalent_wavevectors": 8, "frequency_cm-1": 34, "speed_km_per_s": 4.5, "lifetime_ps": 48, "percent_of_heat": 3.2}, {"branch": 1, "at": "q = (1/17, 0, 0)", "equivalent_wavevectors": 4, "frequency_cm-1": 9, "speed_km_per_s": 2.0, "lifetime_ps": 480, "percent_of_heat": 3.0}, {"branch": 1, "at": "q = (1/17, 0, 1/5)", "equivalent_wavevectors": 8, "frequency_cm-1": 16, "speed_km_per_s": 2.1, "lifetime_ps": 140, "percent_of_heat": 2.1}, {"branch": 2, "at": "q = (1/17, 0, 0)", "equivalent_wavevectors": 4, "frequency_cm-1": 14, "speed_km_per_s": 2.8, "lifetime_ps": 160, "percent_of_heat": 2.0}, {"branch": 2, "at": "q = (1/17, 0, 1/5)", "equivalent_wavevectors": 8, "frequency_cm-1": 18, "speed_km_per_s": 2.3, "lifetime_ps": 110, "percent_of_heat": 1.9}, {"branch": 3, "at": "q = (1/17, 1/17, 0)", "equivalent_wavevectors": 4, "frequency_cm-1": 28, "speed_km_per_s": 4.0, "lifetime_ps": 78, "percent_of_heat": 1.9}, {"branch": 1, "at": "q = (1/17, 1/17, 1/5)", "equivalent_wavevectors": 8, "frequency_cm-1": 17, "speed_km_per_s": 2.0, "lifetime_ps": 170, "percent_of_heat": 1.9}], "heat_capacity_weighted_anharmonic_linewidth_percent_of_frequency": 1.8, "cubic_forces_at_classical_thermal_displacements_percent_of_harmonic": 26, "four_phonon_percent_of_heat_carrying_phonons_scattering": 22, "tunnelling_percent_of_conductivity": 2}, "ground_state": {"method": "r²SCAN+rVV10", "program": "dft", "energy_above_hull_meV_per_atom": 16, "magnetic_order": "none"}, "notes_on_the_results": {"notes": ["The conductivity would be 32% higher without four-phonon scattering, and 2% lower in the relaxation-time approximation.", "Our own correction for the longest sound waves, which phono3py's mesh samples poorly, gives 10% of the conductivity.", "By the fitted force constants, the lowest optical mode at Γ is 50 cm⁻¹, moving the atoms mostly perpendicular to c, with 47% of its kinetic energy on Te, 29% on Cu, 14% on Ga and 10% on As; and the lowest mode of the waves that double the cell, at Z, is 35 cm⁻¹, moving the atoms mostly perpendicular to c, with 40% of its kinetic energy on Te, 34% on Ga (23% on Ga2 and 11% on Ga1) and 20% on As. Under 40 cm⁻¹ the fit can be off by tens of cm⁻¹, and can hide a weak instability.", "A separate calculation of its harmonic spectrum, by frozen waves, found no imaginary mode at its own wavevectors."]}, "run_times": {"this_property": ["Drawing of randomly displaced supercells: 1 s on 4 vCPUs (AMD EPYC).", "r²SCAN+rVV10 single point, 144 runs: from 16 s (32 atoms, 18 k-points) to 84 s (40 atoms, 24 k-points) on 16 vCPUs, summing to 72 min.", "r²SCAN DFPT permittivity and Born charges with their ground state (8 atoms, 196 k-points, further k-points of its own for the field's response): 2.9 min on 4 vCPUs (AMD EPYC 9R45).", "phono3py and FourPhonon, phonon Boltzmann transport with three-phonon scattering and randomly sampled four-phonon processes, after a fit of force constants to given forces (8 atoms, 1,445 three-phonon q-points): 4.7 min on 16 vCPUs (AMD EPYC).", "Together these used 21 vCPU-hours."]}}